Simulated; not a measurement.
{"formula": "NbS2I2", "space_group": "C2/m", "property": "effective masses", "method": {"name": "r²SCAN+rVV10 without spin–orbit coupling or phonons, as the bare bands' conductivity masses, averaged over each edge's carriers at 300 K", "program": "The DFT code and BoltzTraP2 26.3.1", "known_error": "In our tests against HSE06 with spin–orbit coupling, r²SCAN's mean masses were 8% off for the electrons of 12 semiconductors and 13% off for the holes of nine, which were mostly too light."}, "notes": ["The layers lie in the ab plane.", "A carrier's mass is the harmonic mean over directions.", "The distance to the next band is the least at one k-point, among the states within 0.1 eV of the edge.", "Spin–orbit coupling on its heavy atoms can change the masses markedly.", "Coordinates of k are in the reciprocal axes of the conventional cell.", "The remaining notes are on the crystal's structure and ground state.", "The gap in r²SCAN+rVV10 is typically 20 to 30% too narrow, by our tests."], "structure": {"cell": {"a": 7.127, "b": 11.694, "c": 7.342, "beta": 108.71}, "sites": [["Nb", "4g", 0, 0.1216, 0], ["S", "4i", 0.1228, 0, 0.2932], ["S", "4i", 0.299, 0, 0.1261], ["I", "8j", 0.2422, 0.1979, 0.7618]], "relaxed_in": "r²SCAN+rVV10", "starting_structure": "a calculated one, made by putting other elements into a structure from the Materials Project or the Crystallography Open Database and relaxing it with the learned potential PET-OMat"}, "values": {"electron_mass_mₑ": 1.0, "electron_masses_by_direction_mₑ": {"at 8° from a": 0.61, "along b": 1.2, "at 8° from the normal to the ab plane": 2.0}, "electron_mass_within_layers_mₑ": 0.81, "electron_density_of_states_mass_mₑ": 1.1, "effective_density_of_conduction_states_at_300_K_per_cm3": 2.8e+19, "conduction_bottom_at": "zone-boundary point k = (0, 1, 0.5)", "distance_to_the_next_conduction_band_eV": 0.53, "hole_mass_mₑ": 2.3, "hole_masses_by_direction_mₑ": {"along b": 1.5, "at 9° from [101]": 1.9, "at 7° from [10−1]": 7.8}, "hole_mass_within_layers_mₑ": 2.1, "hole_density_of_states_mass_mₑ": 4.6, "effective_density_of_valence_states_at_300_K_per_cm3": 2.5e+20, "valence_top_at": "near k = (0.02, 0.46, −0.5)", "distance_to_the_next_valence_band_eV": 0.42}, "ground_state": {"method": "r²SCAN+rVV10", "program": "dft", "energy_above_hull_meV_per_atom": 0, "magnetic_order": "none"}, "run_times": {"this_property": ["r²SCAN+rVV10 single point with band energies, 5 runs (10 atoms, 32 k-points): from 12 s (bands at 60 k-points) to 28 s (bands at 320 k-points) on 16 vCPUs (Intel Xeon), summing to 98 s.", "r²SCAN+rVV10 single point with band energies (10 atoms, 32 k-points, bands at 1 k-point): 8 s on 4 vCPUs (Intel Xeon).", "BoltzTraP2, band interpolation and Boltzmann transport (10 atoms, 3 bands, 564 irreducible k-points): 8 s on 4 vCPUs (AMD EPYC).", "Together these used 27 vCPU-minutes."]}}